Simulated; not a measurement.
{"formula": "Sr3WN3", "space_group": "Cmcm", "property": "orbital make-up of the electronic states", "method": {"name": "r²SCAN, with Löwdin's projections of the states", "program": "our DFT code", "known_error": "In our tests on 61 crystals, our DFT code and VASP agreed within 0.05 eV on a centre and 1 point on a share nine times in ten, but another choice of orbitals often changes a share by 10 to 60% of itself, and typically moves a centre by 0.1 eV, or by 0.3 for an early metal's d and 0.7 for a metal's p."}, "notes": ["Our DFT code projects the states on free atoms' orbitals, made orthogonal by Löwdin's method, and our own script averages over energy, so counts and shares are approximate.", "A shell's centre is the mean energy of the middle 80% of its filled states, over all its element's atoms, and its marks are the means around their 10% and 90% points. Its count includes its share of the bonds, so a formally empty shell has one too.", "What a shell has below the lowest energy that is counted, as in the 2s bands of N, O and F, is left out, so its count can be short.", "Energies are from the Fermi level, and states are counted down to −12 eV. A shell may have gaps between its marks, so its centre is a mean and needn't be a level. Weight in a distant band can pull a mark far out, and the centre too.", "Densities of states are of both spins, and are converged to about 5%, except beside narrow peaks and in dips. Those at the Fermi level are averaged over about 0.1 eV, so beside a steep edge they take in its tail.", "The rest of the states lies in shells that aren't named, such as most elements' outer s, or in no orbital, as between the atoms. Most metals' empty p shells aren't projected on, so their neighbours' counts and shares take in part of that weight.", "The empty d shell of Sr is projected on for the shares, and not for the counts.", "The d shell of Sr is wide enough to take in part of the neighbours' states, so its weight at the Fermi level can be too high.", "These states are calculated without spin–orbit coupling, which would split W 5d."], "caution": "The crystal's structure or ground state is in some doubt; see the notes after the results.", "values": {"filled_shells": {"W 5d": {"electrons_per_atom": 4.1, "centre_eV": -4.23, "lower_mark_eV": -5.6, "upper_mark_eV": -1.9}, "N 2p": {"electrons_per_atom": 4.4, "centre_eV": -4.15, "lower_mark_eV": -5.5, "upper_mark_eV": -3.0}}, "states_at_the_fermi_level_per_eV_per_atom": 0.34, "mean_states_per_eV_per_atom_in_ranges_from_the_fermi_level": {"−1.5 to 0 eV": 0.095, "−0.3 to 0 eV": 0.42, "0 to 0.3 eV": 0.3, "0 to 1.5 eV": 0.5}, "shares_at_the_fermi_level_percent": {"Sr 4d": 61, "W 5d": 20, "N 2p": 10, "the rest": 9}, "states_at_the_fermi_level_per_eV_per_atom_of_its_element": {"Sr 4d": 0.49, "W 5d": 0.48, "N 2p": 0.077}}, "structure": {"cell": {"a": 8.97, "b": 11.03, "c": 5.535}, "sites": [["Sr", "4c", 0, 0.1101, 0.25], ["Sr", "8g", 0.2079, 0.3867, 0.25], ["W", "4c", 0, 0.6983, 0.25], ["N", "4c", 0, 0.8694, 0.25], ["N", "8g", 0.1886, 0.6239, 0.25]], "relaxed_in": "r²SCAN", "starting_structure": "a guess, made by putting other elements into a known structure and scaling its cell"}, "ground_state": {"method": "r²SCAN", "program": "our DFT code", "energy_above_hull_meV_per_atom": 70, "magnetic_order": "ferromagnetic", "kind_of_order_is_decided_in_this_method": false}, "notes_on_the_results": {"notes": ["Within 1.5 eV of the Fermi level the density of states, per eV and atom and averaged over about 0.1 eV, is highest (0.77) at +0.95 eV. Unaveraged, it is under 0.002, as in a gap or a very light band, from about −2.17 to −0.57 eV.", "The remaining notes are on the crystal's structure and ground state.", "Another structure of this formula, one from the Materials Project in space group P6_3/m, lies 31 meV per atom below the crystal.", "The magnetic order is undecided, since a rougher run with opposed spins, which are slight within the atomic spheres, ended near or below parallel spins and wasn't followed up. DFT often gives a metal weak moments that the real one lacks, so this one's may not be real."]}, "run_times": {"this_property": ["Our DFT code, r²SCAN single point with density of states, 2 runs (14 atoms, 175 k-points, 1,200-point k-mesh for the density of states, spin-polarised): 69 to 97 s each on 16 vCPUs.", "Of these, the runs added for the analysis of the shells (methods run: r²SCAN) used 18 vCPU-minutes.", "Of these, the runs added for the analysis of the Fermi level (methods run: r²SCAN) used 26 vCPU-minutes.", "A calculation may also rest on runs that weren't added for it."]}}